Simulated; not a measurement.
{"formula": "Tm6UO12", "space_group": "R-3", "property": "lattice thermal conductivity", "of": {"temperature_K": 300}, "method": {"name": "the phonons' Boltzmann equation with three-phonon, four-phonon and isotope scattering, and wave-like tunnelling between branches, on forces from r²SCAN", "program": "Our DFT code, phono3py 4.13 and FourPhonon 1.3, with our own scripts for the force constants", "known_error": "In our test of r²SCAN near 300 K on 44 crystals that are bonded in three dimensions, it lay typically 13% above single crystals' measured values and 50% above polycrystals', and one in ten was off by a factor of 2."}, "notes": ["The crystal is taken as perfectly ordered, and any mixing of its elements on one kind of site, as in a solid solution, would usually lower the conductivity, and greatly if their masses differ widely.", "The conductivity is a mean over directions, for the perfect lattice as it is at 0 K, whether or not that survives to this temperature.", "The force constants were fitted to the forces in 74 randomly displaced supercells, with Born charges found by perturbation theory in our DFT code with r²SCAN.", "The strongest bonds set the cubic forces' share, which says little of a loosely held atom.", "The carriers' medians are weighted by the heat that each mode carries, and that of the free path needn't be the product of the other two. These medians follow whichever modes still carry the heat, so more scattering can raise them.", "Branches are counted from the lowest at each wavevector.", "The phonons' mesh has 375 wavevectors, and a listed mode's share of the heat is that of all its equivalent wavevectors together. The modes nearest Γ also stand for the longer waves that the mesh misses, so their shares, and those of the lowest frequencies, depend on the mesh.", "Tunnelling between branches is in the conductivity, and is left out of the shares of the heat and of the medians.", "The 4f levels of Tm, which scatter phonons and hold heat in a real crystal, are left out.", "Wavevectors q are in the reciprocal axes of the conventional cell. After ≡ comes the shortest equivalent one.", "The vibrations are calculated without spin–orbit coupling, which can shift them with such heavy atoms.", "Our tests of these vibrations against measurement had no crystal with a partly filled 4f shell in the core.", "The remaining notes are on the crystal's structure and ground state.", "Tm is calculated as trivalent, with its 4f electrons held in the core, so their moment and levels are left out. Its PAW file is pslibrary's, regenerated with an added f projector that was set by agreement with VASP.", "Tm's empty 4f level may really lie below the conduction band, and narrow the gap.", "Where empty 5f levels set the gap, that in r²SCAN can be far narrower than a hybrid functional's, and we haven't tested it against measurement.", "With spin–orbit coupling a gap in r²SCAN is usually too narrow, so it needn't be nearer the real one than the gap without.", "The ground state's values with spin–orbit coupling are our DFT code's without it, plus the changes that VASP finds in r²SCAN, since our DFT code can't add it with our PAW files that hold 4f electrons in the core."], "caution": "The crystal's structure or ground state is in some doubt; see the notes after the results.", "structure": {"cell": {"a": 9.787, "c": 9.18}, "sites": [["Tm", "18f", 0.0356, 0.2499, 0.6403], ["U", "3a", 0, 0, 0], ["O", "18f", 0.029, 0.2187, 0.3964], ["O", "18f", 0.0331, 0.1976, 0.8851]], "relaxed_in": "r²SCAN", "starting_structure": "a calculated one from the Open Quantum Materials Database"}, "values": {"conductivity_W_per_m_K": 5.2, "conductivity_by_axis_W_per_m_K": {"a": 4.6, "b": 4.6, "c": 6.5}, "isotopically_pure_conductivity_W_per_m_K": 5.2, "conductivity_in_100_nm_grains_W_per_m_K": 3.2, "conductivity_by_axis_within_one_100_nm_grain_W_per_m_K": {"a": 2.9, "b": 2.9, "c": 4.0}, "frequency_below_which_heat_is_carried_in_100_nm_grains_cm-1": {"50%": 59, "90%": 229}, "percent_of_heat_by_the_lowest_three_branches_in_100_nm_grains": 66, "lattice_thermal_diffusivity_mm2_per_s": 2.1, "isochoric_heat_capacity_MJ_per_m3_K": 2.49, "heat_carriers": {"median_free_path_nm": 69, "median_speed_km_per_s": 2.6, "median_lifetime_ps": 20, "percent_of_heat_capacity_that_carries_half_the_heat": 0.48}, "frequency_below_which_heat_is_carried_cm-1": {"50%": 48, "90%": 133}, "percent_of_heat_by_frequency_cm-1": {"0 to 50": 53, "50 to 100": 32, "100 to 150": 7, "150 to 200": 2, "200 to 250": 1, "250 to 300": 1, "over 300": 4}, "percent_of_heat_by_branch": {"1": 22, "2": 37, "3": 20, "4": 2, "5": 2, "6": 1, "7 to 57": 16}, "modes_that_carry_the_most_heat": [{"branch": 2, "at": "q = (1/5, 0, 0)", "equivalent_wavevectors": 6, "frequency_cm-1": 22, "speed_km_per_s": 2.9, "lifetime_ps": 120, "percent_of_heat": 9.6}, {"branch": 3, "at": "q = (0, 1/5, 1/5)", "equivalent_wavevectors": 6, "frequency_cm-1": 56, "speed_km_per_s": 4.9, "lifetime_ps": 26, "percent_of_heat": 5.1}, {"branch": 3, "at": "q = (1/5, 0, 0)", "equivalent_wavevectors": 6, "frequency_cm-1": 40, "speed_km_per_s": 4.8, "lifetime_ps": 20, "percent_of_heat": 4.5}, {"branch": 2, "at": "q = (1/5, 0, 1/5)", "equivalent_wavevectors": 6, "frequency_cm-1": 32, "speed_km_per_s": 2.9, "lifetime_ps": 63, "percent_of_heat": 4.3}, {"branch": 1, "at": "q = (1/5, 0, 0)", "equivalent_wavevectors": 6, "frequency_cm-1": 19, "speed_km_per_s": 2.6, "lifetime_ps": 54, "percent_of_heat": 3.6}, {"branch": 1, "at": "q = (0, 0, 1/5)", "equivalent_wavevectors": 2, "frequency_cm-1": 20, "speed_km_per_s": 2.7, "lifetime_ps": 120, "percent_of_heat": 2.9}, {"branch": 2, "at": "q = (0, 0, 1/5)", "equivalent_wavevectors": 2, "frequency_cm-1": 20, "speed_km_per_s": 2.7, "lifetime_ps": 120, "percent_of_heat": 2.9}, {"branch": 3, "at": "q = (0, 0, 1/5)", "equivalent_wavevectors": 2, "frequency_cm-1": 39, "speed_km_per_s": 5.2, "lifetime_ps": 32, "percent_of_heat": 2.8}], "heat_capacity_weighted_anharmonic_linewidth_percent_of_frequency": 2.0, "cubic_forces_at_classical_thermal_displacements_percent_of_harmonic": 14, "four_phonon_percent_of_heat_carrying_phonons_scattering": 14, "tunnelling_percent_of_conductivity": 8}, "ground_state": {"method": "r²SCAN", "program": "our DFT code", "energy_above_hull_meV_per_atom": 0, "magnetic_order_without_4f_moments": "none"}, "notes_on_the_results": {"notes": ["The conductivity would be 16% higher without four-phonon scattering, and unchanged in the relaxation-time approximation.", "Our own correction for the longest sound waves, which phono3py's mesh samples poorly, gives 17% of the conductivity.", "The grains' walls are taken to scatter every phonon. The conductivity in grains includes 0.43 W/(m K) of tunnelling, which was calculated again with the walls' scattering added to the modes' widths. The values by axis within one grain include tunnelling.", "Tunnelling isn't calculated again for the mean values without four-phonon scattering and with one isotope of each element, but is held at 0.44 W/(m K).", "By the fitted force constants, the lowest optical mode at Γ is 90 cm⁻¹, with 93% of its kinetic energy on Tm; and the lowest mode of the waves that double the cell, at q = (0, 1/2, 1) ≡ (1/2, 1/2, 0), is 46 cm⁻¹, with 84% of its kinetic energy on Tm and 16% on O. A mode can be low because its atoms are heavy, so these shares needn't show which atom is held most loosely.", "A separate calculation of its harmonic spectrum, by frozen waves, found no imaginary mode at its own wavevectors.", "The remaining notes are on the crystal's structure and ground state.", "The ground state's band edges weren't searched for again with spin–orbit coupling, so its gap with that may be too wide."]}, "run_times": {"this_property": ["Drawing of randomly displaced supercells: 2 s on 4 vCPUs (AMD EPYC).", "Our DFT code, r²SCAN single point, 64 runs: from 11 s (95 atoms, 2 k-points) to 34 s (95 atoms, 9 k-points) on 16 vCPUs (AMD EPYC), summing to 18 min.", "Our DFT code, r²SCAN single point, 14 runs: from 26 s to 29 s (both of those: 57 atoms, 4 k-points) on 4 vCPUs (AMD EPYC), summing to 6.3 min.", "Our DFT code, r²SCAN DFPT permittivity and Born charges with their ground state (19 atoms, 81 k-points, 200-point k-mesh for the field's response in a reduced basis): 3.1 min on 16 vCPUs (AMD EPYC).", "phono3py and FourPhonon, phonon Boltzmann transport with three-phonon scattering and randomly sampled four-phonon processes, after a fit of force constants to given forces (19 atoms, 375 three-phonon q-points): 3.5 min on 16 vCPUs (Intel Xeon).", "Together these used 6.9 vCPU-hours."]}}